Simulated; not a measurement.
{"formula": "Ca2MgPt2Ge3", "space_group": "Cm", "property": "orbital make-up of the electronic states", "method": {"name": "r²SCAN, with Löwdin's projections of the states", "program": "our DFT code", "known_error": "In our tests on 61 crystals, our DFT code and VASP agreed within 0.05 eV on a centre and 1 point on a share nine times in ten, but another choice of orbitals often changes a share by 10 to 60% of itself, and typically moves a centre by 0.1 eV, or by 0.3 for an early metal's d and 0.7 for a metal's p."}, "notes": ["Our DFT code projects the states on free atoms' orbitals, made orthogonal by Löwdin's method, and our own script averages over energy, so counts and shares are approximate.", "A shell's centre is the mean energy of the middle 80% of its filled states, over all its element's atoms, and its marks are the means around their 10% and 90% points. Its count includes its share of the bonds, so a formally empty shell has one too.", "Energies are from the Fermi level, and states are counted down to −12 eV, or −17 for Ge 4s and Ge 4p. A shell may have gaps between its marks, so its centre is a mean and needn't be a level. Weight in a distant band can pull a mark far out, and the centre too.", "Densities of states are of both spins, and are converged to about 5%, except beside narrow peaks and in dips. Those at the Fermi level are averaged over about 0.1 eV, so beside a steep edge they take in its tail.", "The rest of the states lies in shells that aren't named, such as most elements' outer s, or in no orbital, as between the atoms. Most metals' empty p shells aren't projected on, so their neighbours' counts and shares take in part of that weight.", "The empty d shell of Ca is projected on for the shares, and not for the counts.", "The d shell of Ca is wide enough to take in part of the neighbours' states, so its weight at the Fermi level can be too high.", "These states are calculated without spin–orbit coupling, which would split Pt 5d."], "structure": {"cell": {"a": 10.426, "b": 4.295, "c": 6.946, "beta": 92.25}, "sites": [["Ca", "2a", 0, 0, 0], ["Ca", "2a", 0.1521, 0, 0.5175], ["Mg", "2a", 0.4255, 0, 0.317], ["Pt", "2a", 0.2797, 0, 0.9941], ["Pt", "2a", 0.8689, 0, 0.5347], ["Ge", "2a", 0.4406, 0, 0.7128], ["Ge", "2a", 0.707, 0, 0.8174], ["Ge", "2a", 0.7236, 0, 0.2148]], "relaxed_in": "r²SCAN", "starting_structure": "a calculated one from the Open Quantum Materials Database"}, "values": {"filled_shells": {"Pt 5d": {"electrons_per_atom": 9.1, "centre_eV": -3.76, "lower_mark_eV": -5.2, "upper_mark_eV": -2.1}, "Ge 4s": {"electrons_per_atom": 1.6, "centre_eV": -8.69, "lower_mark_eV": -10.9, "upper_mark_eV": -2.7}, "Ge 4p": {"electrons_per_atom": 3.2, "centre_eV": -3.24, "lower_mark_eV": -6.4, "upper_mark_eV": -0.6}}, "states_at_the_fermi_level_per_eV_per_atom": 0.33, "mean_states_per_eV_per_atom_in_ranges_from_the_fermi_level": {"−1.5 to 0 eV": 0.43, "−0.3 to 0 eV": 0.37, "0 to 0.3 eV": 0.3, "0 to 1.5 eV": 0.28}, "shares_at_the_fermi_level_percent": {"Ge 4p": 41, "Ca 3d": 24, "Pt 5d": 15, "Ge 4s": 4, "the rest": 16}, "states_at_the_fermi_level_per_eV_per_atom_of_its_element": {"Ca 3d": 0.32, "Pt 5d": 0.2, "Ge 4s": 0.032, "Ge 4p": 0.36}}, "ground_state": {"method": "r²SCAN", "program": "our DFT code", "energy_above_hull_meV_per_atom": 70, "magnetic_order": "none"}, "notes_on_the_results": {"notes": ["Within 1.5 eV of the Fermi level the density of states, per eV and atom and averaged over about 0.1 eV, is highest (0.54) at −1.35 eV. Within 1.5 eV of the Fermi level it is lowest (0.17) at +0.75 eV."]}, "run_times": {"this_property": ["Our DFT code, r²SCAN single point with density of states, 2 runs (8 atoms, 405 k-points, 2,890-point k-mesh for the density of states): 71 to 82 s each on 16 vCPUs (AMD EPYC).", "Of these, the runs added for the analysis of the shells (methods run: r²SCAN) used 19 vCPU-minutes.", "Of these, the runs added for the analysis of the Fermi level (methods run: r²SCAN) used 22 vCPU-minutes.", "A calculation may also rest on runs that weren't added for it."]}}